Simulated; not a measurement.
{"formula": "BiCu3S3", "space_group": "P2_12_12_1", "property": "point defect", "of": {"defect": "Cu vacancy", "site": ["Cu", "4a", 0.1282, 0.3637, 0.9145]}, "method": {"name": "HSE06 supercell at one k-point, with the atoms held where r²SCAN left them after a search in PBEsol, and corrected for its size", "program": "VASP 6.6.1, with our DFT code for the band gap and the permittivities, and pydefect 0.10.1 for the correction"}, "notes": ["A shallow level's depth isn't the hybrid's own, since the model takes its mass and permittivity from the study in r²SCAN.", "The remaining notes are on the crystal's structure and ground state.", "r²SCAN puts Cu's and Ag's filled d levels too high, so such a compound's gap is typically 0.6 to 1.1 eV too narrow, and can close.", "With spin–orbit coupling a gap in r²SCAN is usually too narrow, so it needn't be nearer the real one than the gap without."], "caution": "Some of these results are doubtful; see the notes after them.", "structure": {"cell": {"a": 6.659, "b": 7.73, "c": 10.46}, "sites": [["Bi", "4a", 0.1232, 0.1961, 0.263], ["Cu", "4a", 0.0256, 0.5599, 0.5417], ["Cu", "4a", 0.0645, 0.1734, 0.5962], ["Cu", "4a", 0.1282, 0.3637, 0.9145], ["S", "4a", 0.0932, 0.8088, 0.4271], ["S", "4a", 0.1019, 0.8271, 0.0585], ["S", "4a", 0.118, 0.5514, 0.7491]], "relaxed_in": "r²SCAN", "starting_structure": "a measured one from the Crystallography Open Database"}, "values": {"host_band_gap_eV": 1.71, "stable_charges": [0, -1], "transition_levels": [{"charges": "0/-1", "above_valence_band_eV": 0.07, "below_conduction_band_eV": 1.64, "kind": "shallow acceptor"}]}, "ground_state": {"method": "r²SCAN", "program": "our DFT code", "energy_above_hull_meV_per_atom": 12, "magnetic_order": "none"}, "notes_on_the_results": {"notes": ["Charges from +1 to −1 were calculated, in a supercell of 56 atoms whose images lie 10.2 Å apart. There, at one mean-value k-point, away from Γ, VASP relaxed eleven defect structures with PBEsol, and then, with r²SCAN, the best at each charge that the defect held. A relaxation stops, often at its first step in the second functional, once it is predicted to gain under 4 meV more in the first or 8 meV in the second, and that gain is counted. One that runs out of steps may have up to 50 meV left. The size correction (after Kumagai and Oba) uses a static permittivity of 12.9 to 15.9 by axis. Of three sites it is on the one that is lowest at a charge of −1, by 0.18 and 0.20 eV in PBEsol. Its other charges were started only there, and on another site its levels may differ.", "VASP then ran HSE06 on two of the defect's structures and on the perfect cell, with the atoms held. Those are the states that were stable in r²SCAN or might become so, and the hybrid hasn't tested any other charge. The valence-band top is the perfect cell's highest level, moved by r²SCAN's step from its k-point to the true top, and the gap of 1.7 eV is HSE06's by our DFT code. These values leave out spin–orbit coupling, which narrows the ground state's gap by 0.38 eV.", "As the Fermi level rises through the gap, the defect's charge goes from 0 to −1. (0/−1) is shallow: no deeper state of its hole was found, and a hydrogen-like model with a calculated band mass of 1 free-electron masses binds it by roughly 0.072 eV. No positive state was found to be stable in the gap.", "Counting from the valence-band top, the study from r²SCAN's energies, in the same gap, has (0/−1) shallow, about 0.072 eV from the valence-band top by a hydrogen-like model.", "At a charge of −1, its 3 nearest S (at first 2.26 to 2.29 Å away) move about 0.1 Å inwards, and its 3 nearest Cu (at first 2.60 to 2.73 Å away) move by up to 0.7 Å inwards.", "In HSE06 some of the charge is in a band at a charge of 0, so that state is left out.", "These further numbers aren't settled. A state at a charge of 0 isn't counted, since some of the charge is in a band. If it is counted, then by HSE06's own states, at 0 and −1, (0/−1) lies 0.07 eV above the valence-band top. The energy of so spread a hole depends on the cell. At its one k-point, the perfect crystal's highest filled level lies 0.19 eV below the valence-band top, and the hole gains up to 0.12 eV by exchange with itself.", "The remaining notes are on the crystal's structure and ground state.", "The ground state's band edges weren't searched for again with spin–orbit coupling, so its gap with that may be too wide."], "on_the_method": {"known_error": "This sort of defect wasn't checked systematically, but donors' levels deeper than 0.1 eV were 0.3 eV from measured ones on average, and anion vacancies' 0.5 eV."}}, "run_times": {"this_property": ["Our DFT code, r²SCAN single point (28 atoms, 24 k-points): 42 s on 4 vCPUs (AMD EPYC).", "Our DFT code, HSE06 single point with band energies (28 atoms, 36 k-points, bands at 4 k-points): 11 min on 32 vCPUs (Intel Xeon).", "Our DFT code, r²SCAN single point with band energies (28 atoms, 54 k-points, bands at 4 k-points): 18 s on 16 vCPUs (Intel Xeon).", "Our DFT code, r²SCAN DFPT Γ-point phonons, permittivity and Born charges with their ground state (28 atoms, 54 k-points, further k-points of its own for the field's response): 6.0 min on 16 vCPUs (AMD EPYC).", "pydefect, finite-size charge corrections, 11 runs: 2 to 4 s each on 4 vCPUs (AMD EPYC), summing to 24 s.", "Its runs, timed or not, include those on the perfect crystal, and the semilocal search for the defect's structures."]}}